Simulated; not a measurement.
{"material": "Pb(111) on Sn-ended SrSnO₃(010) (orthorhombic perovskite structure)", "family": "metal films on oxides and halides", "design": {"metal": "Pb(111)", "substrate": "SrSnO3(010):Sn"}, "interface": "Pb(111) on Sn-ended SrSnO₃(010) (orthorhombic perovskite structure)", "metal_structure": "fcc", "model": "A clean film on a clean face, at 0 K. It is strained to a common cell with at least six of its atoms to a layer, and never to a smaller one or a multiple of that, even where the two lattices match, so it usually meets the face at many different sites. The work of adhesion is the work to part them, or twice the metal's surface energy if that is less. The contact angle follows from it by the Young–Dupré equation.", "method": "r²SCAN+rVV10 with PAW at 450 eV, in the DFT code. The learned potential PET-MAD searched for the face's reconstruction and the film's placing, and DFT relaxed the lowest that it found, with the ceramic's lower half held and the film's outer layers rigid. There is no dipole correction. Each material's crystal and surface energy, and an insulator's band edges, were calculated once beforehand, and aren't among this design's timed runs.", "check_against_measurements": {"summary": "The work of adhesion was compared with published wetting, mostly read at second hand (Harding 1970, Ogino 1973, Li 1992, Gladkikh 2015, and others). Nearly all is of liquid drops, whose works were divided by 0.78, the median ratio of the liquids' measured tensions to the calculated surface energies. On 46 pairs, changes were 0.73 J/m² off, against 0.84 for predicting none, but changes of substrate alone were no better than predicting none, and Fe, Co and Ni on silica came out about 1 J/m² too low. So the least change is supported only for a change of metal. A single contact angle, fitted to all pairs, does better, at 0.60. Pairs that reacted in the laboratory were left out, though some are allowed here, such as Ti on MgO. The angle was not scored, and the height and the barrier are unchecked. Three pairs that were found later, on Y₂O₃ and BaTiO₃, were missed by 0.4 to 0.6 J/m², and leave those figures nearly as they are. Only 16 of the listed crystals were compared, so the rest are unchecked, as are films of Sb, Bi and compounds.", "properties": {"work of adhesion": {"bar": "missed, with an error in a change of 0.73 J/m² where at most 0.45 was allowed, and 73% of signs right where 80% were needed", "least_change_taken_as_resolved": "0.8 J/m²"}}, "failed": {"a work of adhesion's change between two substrates": "an error in a change of 0.68 J/m², against a bar of 0.45 and 0.60 for predicting no change"}}, "known_limit": "The work to part is the strained film's, while the metal's surface energy is the unstrained one. The contact angle, the cap on the work of adhesion and any interface energy therefore mix the two, and may be biased where the strain changes the film's area by over 5%, as it does in this cell. The size of that bias wasn't calculated.", "warnings": ["This face's ending names its highest atoms, or an ionic crystal's highest cation, which needn't make up its whole outer plane.", "A barrier below about 1 eV may be no barrier at all, since r²SCAN's Fermi level stops near its own conduction edge, which lies up to 0.8 eV below HSE06's."], "work_of_adhesion_J_per_m2": 0.86, "work_to_part_J_per_m2": 0.86, "work_to_part_before_sides_relax_J_per_m2": 1.15, "work_to_part_by_PET_MAD_J_per_m2": 0.67, "given_back_as_sides_relax_J_per_m2": {"film": 0.15, "ceramic": 0.15}, "contact_angle_degrees": 33, "metal_surface_energy_J_per_m2": 0.47, "ceramic_surface_energy_mean_of_both_faces_J_per_m2": 1.5, "first_layer_above_highest_ceramic_atom_angstrom": 2.43, "first_layer_to_nearest_ceramic_atom": {"Pb–Sr": {"least_angstrom": 4.29, "mean_angstrom": 5.11, "film_atoms": 10, "film_atoms_near_the_least": 2, "near_means_within_angstrom": 0.35}, "Pb–O": {"least_angstrom": 2.37, "mean_angstrom": 3.0, "film_atoms": 10, "film_atoms_near_the_least": 5, "near_means_within_angstrom": 0.35}, "Pb–Sn": {"least_angstrom": 3.14, "mean_angstrom": 3.33, "film_atoms": 10, "film_atoms_near_the_least": 9, "near_means_within_angstrom": 0.35}}, "in_the_top_angstrom_of_a_cell_of_the_bare_face": "4 O and 2 Sn", "area_angstrom2": 97.8, "film_principal_strains": [-0.0231, -0.0584], "angle_as_laid_between_film_shortest_in_plane_bond_and_face_shortest_repeat_degrees": 0.0, "k_mesh": [5, 2, 1], "electron_barrier_with_HSE06_edges_eV": 0.86, "ceramic_HSE06_gap_on_its_mesh_eV": 3.64, "barrier_range_over_the_middle_atoms_eV": 0.15, "barrier_definition": "The bulk's HSE06 conduction edge, lined up on the electrostatic potential at the slab's middle atoms, less the slab's r²SCAN+rVV10 Fermi level. The range is the span of those atoms' line-ups. That span is between single sites of a thin, relaxed slab, and isn't the mean's error. In 173 test designs the innermost atoms alone moved the mean by at most about 0.25 eV.", "bulk_HSE06_and_r2SCAN_edges_seconds_on_16_CPUs": 79, "crystals": ["SrSnO₃ is indexed in Pnma, with a = 5.713 Å, b = 8.066 Å, c = 5.703 Å, as DFT relaxed it. It started from the Crystallography Open Database's entry 9014162, which PET-MAD relaxed first."], "structure_relaxed_by_PET_MAD": {"cell_angstrom": [[0.0, 5.713, 0.0], [-17.11, 0.0, 0.0], [0.0, 0.0, 37.161]], "elements": ["Sr", "Sr", "Sr", "Sr", "Sr", "Sr", "O", "O", "O", "O", "O", "O", "O", "O", "O", "O", "O", "O", "Sn", "Sn", "Sn", "Sn", "Sn", "Sn", "O", "O", "O", "O", "O", "O", "Sr", "Sr", "Sr", "Sr", "Sr", "Sr", "O", "O", "O", "O", "O", "O", "O", "O", "O", "O", "O", "O", "Sn", "Sn", "Sn", "Sn", "Sn", "Sn", "O", "O", "O", "O", "O", "O", "Sr", "Sr", "Sr", "Sr", "Sr", "Sr", "O", "O", "O", "O", "O", "O", "O", "O", "O", "O", "O", "O", "Sn", "Sn", "Sn", "Sn", "Sn", "Sn", "O", "O", "O", "O", "O", "O", "Sr", "Sr", "Sr", "Sr", "Sr", "Sr", "O", "O", "O", "O", "O", "O", "O", "O", "O", "O", "O", "O", "Sn", "Sn", "Sn", "Sn", "Sn", "Sn", "O", "O", "O", "O", "O", "O", "Pb", "Pb", "Pb", "Pb", "Pb", "Pb", "Pb", "Pb", "Pb", "Pb", "Pb", "Pb", "Pb", "Pb", "Pb", "Pb", "Pb", "Pb", "Pb", "Pb", "Pb", "Pb", "Pb", "Pb", "Pb", "Pb", "Pb", "Pb", "Pb", "Pb", "Pb", "Pb", "Pb", "Pb", "Pb", "Pb", "Pb", "Pb", "Pb", "Pb"], "positions_angstrom": [[-8.466, 0.195, 5.661], [-2.762, 0.195, 5.661], [-14.169, 0.195, 5.661], [-11.498, 3.051, 5.661], [-5.795, 3.051, 5.661], [-0.092, 3.051, 5.661], [-8.262, 2.762, 5.5], [-2.559, 2.762, 5.5], [-13.966, 2.762, 5.5], [-5.998, 5.619, 5.5], [-0.295, 5.619, 5.5], [-11.702, 5.619, 5.5], [-9.72, 4.556, 7.308], [-4.016, 4.556, 7.308], [-15.423, 4.556, 7.308], [-10.244, 1.699, 7.308], [-4.541, 1.699, 7.308], [-15.948, 1.699, 7.308], [-8.565, 2.872, 7.51], [-2.862, 2.872, 7.51], [-14.268, 2.872, 7.51], [-11.398, 0.015, 7.51], [-5.695, 0.015, 7.51], [-17.102, 0.015, 7.51], [-7.375, 1.195, 7.791], [-1.671, 1.195, 7.791], [-13.078, 1.195, 7.791], [-6.886, 4.052, 7.792], [-1.183, 4.052, 7.792], [-12.589, 4.052, 7.792], [-8.532, 5.556, 9.565], [-2.829, 5.556, 9.565], [-14.235, 5.556, 9.565], [-5.727, 2.699, 9.565], [-0.024, 2.699, 9.565], [-11.43, 2.699, 9.565], [-8.915, 2.936, 9.552], [-3.212, 2.936, 9.552], [-14.618, 2.936, 9.552], [-11.048, 0.08, 9.552], [-5.344, 0.08, 9.552], [-16.751, 0.08, 9.552], [-6.934, 4.092, 11.308], [-1.231, 4.092, 11.308], [-12.638, 4.092, 11.308], [-7.324, 1.236, 11.308], [-1.621, 1.236, 11.308], [-13.027, 1.236, 11.308], [-11.406, 0.0, 11.568], [-5.703, 0.0, 11.568], [0.0, 0.0, 11.568], [-8.555, 2.857, 11.568], [-2.852, 2.857, 11.568], [-14.258, 2.857, 11.568], [-10.17, 1.616, 11.854], [-4.467, 1.616, 11.854], [-15.873, 1.616, 11.854], [-9.791, 4.473, 11.854], [-4.088, 4.473, 11.854], [-15.494, 4.473, 11.854], [-8.581, 0.155, 13.579], [-2.896, 0.158, 13.584], [-14.294, 0.148, 13.576], [-11.362, 3.008, 13.572], [-5.667, 3.016, 13.583], [-17.089, 3.014, 13.572], [-8.177, 2.784, 13.618], [-2.487, 2.796, 13.613], [-13.868, 2.794, 13.597], [-6.074, 5.643, 13.622], [-0.388, 5.628, 13.608], [-11.781, 5.637, 13.601], [-9.782, 4.48, 15.354], [-4.078, 4.498, 15.389], [-15.491, 4.483, 15.383], [-10.175, 1.626, 15.376], [-4.483, 1.642, 15.372], [-15.876, 1.62, 15.317], [-8.557, 2.866, 15.64], [-2.857, 2.868, 15.63], [-14.257, 2.85, 15.595], [-11.404, -0.008, 15.606], [-5.697, 0.015, 15.644], [-0.005, 0.013, 15.62], [-7.308, 1.269, 15.971], [-1.614, 1.266, 15.938], [-13.005, 1.243, 15.922], [-6.952, 4.127, 15.971], [-1.248, 4.12, 15.964], [-12.654, 4.106, 15.94], [-8.487, 5.564, 17.649], [-2.788, 5.572, 17.661], [-14.249, 5.555, 17.617], [-5.763, 2.715, 17.669], [-0.038, 2.718, 17.65], [-11.458, 2.675, 17.605], [-8.988, 2.963, 17.718], [-3.265, 2.916, 17.689], [-14.646, 2.855, 17.627], [-10.982, 0.047, 17.654], [-5.288, 0.097, 17.718], [-16.723, 0.146, 17.668], [-6.998, 4.155, 19.352], [-1.265, 4.158, 19.343], [-12.629, 4.049, 19.396], [-7.294, 1.309, 19.35], [-1.563, 1.264, 19.403], [-13.0, 1.25, 19.358], [-11.425, 5.667, 19.602], [-5.737, 5.716, 19.706], [-17.054, 5.696, 19.682], [-8.566, 2.867, 19.721], [-2.807, 2.844, 19.653], [-14.292, 2.84, 19.605], [-10.331, 1.702, 20.019], [-4.497, 1.704, 20.122], [-15.898, 1.665, 20.124], [-9.801, 4.549, 20.188], [-3.992, 4.557, 20.058], [-15.398, 4.522, 19.83], [-8.267, 8.083, 22.848], [-6.506, 5.239, 22.778], [-11.556, 8.136, 21.901], [-9.893, 5.205, 22.64], [-15.26, 7.976, 22.544], [-13.353, 5.28, 22.708], [-18.657, 8.103, 22.771], [-16.836, 5.151, 22.831], [-22.031, 8.07, 22.395], [-20.246, 5.236, 22.158], [-8.314, 4.527, 25.865], [-6.572, 7.37, 25.736], [-11.731, 4.471, 25.616], [-10.02, 7.356, 25.597], [-15.121, 4.453, 25.696], [-13.396, 7.312, 25.47], [-18.571, 4.468, 25.597], [-16.818, 7.319, 25.808], [-21.986, 4.496, 25.55], [-20.264, 7.329, 25.588], [-8.296, 6.636, 28.801], [-6.584, 3.779, 28.801], [-11.717, 6.636, 28.801], [-10.006, 3.779, 28.801], [-15.139, 6.636, 28.801], [-13.428, 3.779, 28.801], [-18.561, 6.636, 28.801], [-16.85, 3.779, 28.801], [-21.983, 6.636, 28.801], [-20.272, 3.779, 28.801], [-8.296, 8.54, 31.661], [-6.585, 5.684, 31.661], [-11.718, 8.54, 31.661], [-10.006, 5.684, 31.661], [-15.139, 8.54, 31.661], [-13.428, 5.684, 31.661], [-18.561, 8.54, 31.661], [-16.85, 5.684, 31.661], [-21.983, 8.54, 31.661], [-20.272, 5.684, 31.661]]}, "structure_relaxed_by_DFT": {"cell_angstrom": [[0.0, 5.713, 0.0], [-17.11, 0.0, 0.0], [0.0, 0.0, 37.161]], "elements": ["Sr", "Sr", "Sr", "Sr", "Sr", "Sr", "O", "O", "O", "O", "O", "O", "O", "O", "O", "O", "O", "O", "Sn", "Sn", "Sn", "Sn", "Sn", "Sn", "O", "O", "O", "O", "O", "O", "Sr", "Sr", "Sr", "Sr", "Sr", "Sr", "O", "O", "O", "O", "O", "O", "O", "O", "O", "O", "O", "O", "Sn", "Sn", "Sn", "Sn", "Sn", "Sn", "O", "O", "O", "O", "O", "O", "Sr", "Sr", "Sr", "Sr", "Sr", "Sr", "O", "O", "O", "O", "O", "O", "O", "O", "O", "O", "O", "O", "Sn", "Sn", "Sn", "Sn", "Sn", "Sn", "O", "O", "O", "O", "O", "O", "Sr", "Sr", "Sr", "Sr", "Sr", "Sr", "O", "O", "O", "O", "O", "O", "O", "O", "O", "O", "O", "O", "Sn", "Sn", "Sn", "Sn", "Sn", "Sn", "O", "O", "O", "O", "O", "O", "Pb", "Pb", "Pb", "Pb", "Pb", "Pb", "Pb", "Pb", "Pb", "Pb", "Pb", "Pb", "Pb", "Pb", "Pb", "Pb", "Pb", "Pb", "Pb", "Pb", "Pb", "Pb", "Pb", "Pb", "Pb", "Pb", "Pb", "Pb", "Pb", "Pb", "Pb", "Pb", "Pb", "Pb", "Pb", "Pb", "Pb", "Pb", "Pb", "Pb"], "positions_angstrom": [[-8.466, 0.195, 5.661], [-2.762, 0.195, 5.661], [-14.169, 0.195, 5.661], [-11.498, 3.051, 5.661], [-5.795, 3.051, 5.661], [-0.092, 3.051, 5.661], [-8.262, 2.762, 5.5], [-2.559, 2.762, 5.5], [-13.966, 2.762, 5.5], [-5.998, 5.619, 5.5], [-0.295, 5.619, 5.5], [-11.702, 5.619, 5.5], [-9.72, 4.556, 7.308], [-4.016, 4.556, 7.308], [-15.423, 4.556, 7.308], [-10.244, 1.699, 7.308], [-4.541, 1.699, 7.308], [-15.948, 1.699, 7.308], [-8.565, 2.872, 7.51], [-2.862, 2.872, 7.51], [-14.268, 2.872, 7.51], [-11.398, 0.015, 7.51], [-5.695, 0.015, 7.51], [-17.102, 0.015, 7.51], [-7.375, 1.195, 7.791], [-1.671, 1.195, 7.791], [-13.078, 1.195, 7.791], [-6.886, 4.052, 7.792], [-1.183, 4.052, 7.792], [-12.589, 4.052, 7.792], [-8.532, 5.556, 9.565], [-2.829, 5.556, 9.565], [-14.235, 5.556, 9.565], [-5.727, 2.699, 9.565], [-0.024, 2.699, 9.565], [-11.43, 2.699, 9.565], [-8.915, 2.936, 9.552], [-3.212, 2.936, 9.552], [-14.618, 2.936, 9.552], [-11.048, 0.08, 9.552], [-5.344, 0.08, 9.552], [-16.751, 0.08, 9.552], [-6.934, 4.092, 11.308], [-1.231, 4.092, 11.308], [-12.638, 4.092, 11.308], [-7.324, 1.236, 11.308], [-1.621, 1.236, 11.308], [-13.027, 1.236, 11.308], [-11.406, 0.0, 11.568], [-5.703, 0.0, 11.568], [0.0, 0.0, 11.568], [-8.555, 2.857, 11.568], [-2.852, 2.857, 11.568], [-14.258, 2.857, 11.568], [-10.17, 1.616, 11.854], [-4.467, 1.616, 11.854], [-15.873, 1.616, 11.854], [-9.791, 4.473, 11.854], [-4.088, 4.473, 11.854], [-15.494, 4.473, 11.854], [-8.573, 0.154, 13.591], [-2.891, 0.158, 13.596], [-14.287, 0.151, 13.583], [-11.368, 3.007, 13.586], [-5.672, 3.013, 13.598], [-17.094, 3.012, 13.586], [-8.178, 2.786, 13.603], [-2.489, 2.796, 13.599], [-13.869, 2.79, 13.584], [-6.068, 5.646, 13.607], [-0.389, 5.638, 13.591], [-11.782, 5.644, 13.588], [-9.796, 4.472, 15.317], [-4.089, 4.483, 15.356], [-15.503, 4.475, 15.328], [-10.164, 1.616, 15.343], [-4.469, 1.63, 15.348], [-15.863, 1.612, 15.293], [-8.558, 2.867, 15.63], [-2.854, 2.869, 15.623], [-14.262, 2.858, 15.587], [-11.404, -0.0, 15.597], [-5.696, 0.014, 15.638], [-0.002, 0.014, 15.605], [-7.309, 1.264, 15.925], [-1.613, 1.26, 15.897], [-13.003, 1.254, 15.889], [-6.952, 4.122, 15.926], [-1.244, 4.115, 15.915], [-12.658, 4.114, 15.894], [-8.505, 5.571, 17.641], [-2.795, 5.579, 17.66], [-14.242, 5.565, 17.612], [-5.742, 2.722, 17.664], [-0.032, 2.722, 17.65], [-11.463, 2.695, 17.606], [-8.988, 2.963, 17.664], [-3.237, 2.921, 17.658], [-14.646, 2.904, 17.599], [-11.003, 0.046, 17.624], [-5.295, 0.09, 17.676], [-16.719, 0.135, 17.621], [-7.006, 4.163, 19.292], [-1.251, 4.178, 19.3], [-12.633, 4.076, 19.373], [-7.293, 1.32, 19.278], [-1.565, 1.269, 19.359], [-13.008, 1.285, 19.296], [-11.441, 5.7, 19.591], [-5.748, 5.724, 19.68], [-17.05, 5.715, 19.644], [-8.564, 2.868, 19.676], [-2.792, 2.86, 19.643], [-14.299, 2.863, 19.596], [-10.331, 1.743, 19.938], [-4.51, 1.73, 20.027], [-15.943, 1.711, 20.005], [-9.768, 4.585, 20.073], [-3.99, 4.582, 19.978], [-15.378, 4.574, 19.81], [-8.25, 8.035, 22.785], [-6.508, 5.219, 22.753], [-11.58, 8.112, 21.884], [-9.857, 5.151, 22.46], [-15.248, 8.009, 22.539], [-13.357, 5.288, 22.628], [-18.642, 8.119, 22.758], [-16.834, 5.168, 22.793], [-22.016, 8.056, 22.304], [-20.278, 5.237, 22.104], [-8.342, 4.558, 25.759], [-6.577, 7.409, 25.574], [-11.758, 4.513, 25.514], [-10.056, 7.397, 25.447], [-15.123, 4.452, 25.593], [-13.387, 7.347, 25.378], [-18.586, 4.5, 25.444], [-16.807, 7.337, 25.71], [-21.963, 4.538, 25.474], [-20.274, 7.377, 25.604], [-8.294, 6.581, 28.627], [-6.583, 3.725, 28.627], [-11.716, 6.581, 28.627], [-10.005, 3.725, 28.627], [-15.138, 6.581, 28.627], [-13.427, 3.725, 28.627], [-18.56, 6.581, 28.627], [-16.849, 3.725, 28.627], [-21.982, 6.581, 28.627], [-20.271, 3.725, 28.627], [-8.294, 8.486, 31.487], [-6.583, 5.629, 31.487], [-11.716, 8.486, 31.487], [-10.005, 5.629, 31.487], [-15.138, 8.486, 31.487], [-13.427, 5.629, 31.487], [-18.56, 8.486, 31.487], [-16.849, 5.629, 31.487], [-21.982, 8.486, 31.487], [-20.271, 5.629, 31.487]]}, "notes_on_the_results": {"warnings": ["The ceramic's top, from which the height is taken, is at its highest O, and 0.20 Å above the bare face's. Of the atoms in its outer 1 Å, 4 of 12 O have risen by 0.11 to 0.20 Å and 4 of 12 O have sunk by 0.12 to 0.14 Å. The rest have kept their heights within 0.1 Å."]}, "run_times": ["search of a film's placings with PET-MAD (160 atoms): 152 s on 16 vCPUs (AMD EPYC).", "r²SCAN+rVV10 relaxation of a slab, 5 runs (40 to 160 atoms): 52 to 733 s each on 16 vCPUs (AMD EPYC).", "r²SCAN+rVV10 levels of a slab (160 atoms): 187 s on 16 vCPUs (AMD EPYC)."]}